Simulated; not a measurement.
{"formula": "ErPdBi", "space_group": "F-43m", "property": "relaxed structure and ground state", "method": {"name": "AM05", "program": "VASP 6.6.1", "in_general": "The crystal is relaxed with density functional theory in VASP, a plane-wave PAW code, using AM05, a GGA functional, with spin. DFT starts from a learned potential's guess (PET-MAD or PET-OMat) where that lies near the starting structure, and from the starting structure too where the guess goes far. A few collinear magnetic orders are tried wherever a moment survives, and the relaxation keeps the starting symmetry unless such an order lowers it. All this is at 0 K, for perfectly ordered crystals, without zero-point energy, spin–orbit coupling, a Hubbard U or long-range dispersion forces. VASP gives the energies, forces and stresses, and our own optimiser moves the atoms and the cell, with the stress corrected for the finite cutoff.", "caveats": ["Holding 4f in the core can leave false steps in formation energy against La and Lu, which keep it in the valence. We haven't measured them in AM05. A frozen 4f shell overstates the lanthanides' contraction. In our r²SCAN tests against measured cells, insulators' volumes were typically 2% too large with Pr or Nd and 1 to 2% too small with Dy to Tm, against 0.5% too large with Y, La or Lu.", "Our PAW files hold the 4f electrons of Er in the core, as those of a trivalent ion, so its 4f moments and levels are left out unless a method treats that shell by name."]}, "notes": ["Er is calculated as trivalent, with its 4f electrons held in the core, so their moment and levels are left out.", "Holding 4f in the core can leave false steps in formation energy against La and Lu, which keep it in the valence. We haven't measured them in AM05. A frozen 4f shell overstates the lanthanides' contraction. In our r²SCAN tests against measured cells, insulators' volumes were typically 2% too large with Pr or Nd and 1 to 2% too small with Dy to Tm, against 0.5% too large with Y, La or Lu."], "structure": {"cell": {"a": 6.584}, "sites": [["Er", "4a", 0, 0, 0], ["Pd", "4c", 0.25, 0.25, 0.25], ["Bi", "4b", 0.5, 0.5, 0.5]], "relaxed_in": "AM05", "starting_structure": "a calculated one from the Materials Project", "before_relaxation": {"space_group": "F-43m", "cell": {"a": 6.642}, "sites": [["Er", "4a", 0, 0, 0], ["Pd", "4c", 0.25, 0.25, 0.25], ["Bi", "4b", 0.5, 0.5, 0.5]]}}, "values": {"volume_Å3_per_atom": 23.78, "density_g_per_cm3": 11.23, "formation_energy_eV_per_atom": -0.937, "band_gap_eV": 0.0, "magnetic_order_without_4f_moments": "none"}, "notes_on_the_results": {"notes": ["Relaxed ErPdBi: space group F-43m, 3 atoms in the primitive cell, 23.78 Å³ per atom, 11.23 g/cm³", "Neighbours: Er has 4 Pd at 2.85 Å and 6 Bi at 3.29 Å. Pd has 4 Er at 2.85 Å and 4 Bi at 2.85 Å. Bi has 4 Pd at 2.85 Å and 6 Er at 3.29 Å.", "Formation energy: −0.937 eV per atom, from hcp Er (space group P6_3/mmc), fcc Pd (space group Fm-3m) and rhombohedral Bi (space group R-3m).", "Magnetism: no moments. No lower state came from starting with parallel spins. Er's 4f moment is left out, since its 4f electrons are held in the core.", "Band gap (AM05): none, or under 0.05 eV, as the valence and conduction bands touch or nearly do. The density of states at the Fermi level, averaged over about 0.1 eV, is under 0.02 per eV per atom."]}, "run_times": {"this_calculation": ["The learned potential PET-OMat, first guess at the structure, which DFT may not use (3 atoms): 15 s on 4 vCPUs (AMD EPYC).", "VASP, AM05 single point, 3 runs (3 atoms, light settings): from 16 s (7×7×7 k-mesh) to 25 s (7×7×7 k-mesh, spin-polarised) on 16 vCPUs (AMD EPYC), summing to 60 s.", "The learned potential PET-OMat, finite-difference Hessian to precondition DFT's relaxation, 2 runs (3 atoms): 10 to 11 s each on 4 vCPUs (AMD EPYC).", "VASP, AM05 relaxation, 2 runs (3 atoms, 3 steps): 37 s (7×7×7 k-mesh) and 44 s (12×12×12 k-mesh) on 16 vCPUs (Intel Xeon).", "VASP, AM05 single point with band energies (3 atoms, 9×9×9 k-mesh, bands at 265 k-points): 56 s on 16 vCPUs (AMD EPYC).", "Together these used 55 vCPU-minutes."]}}